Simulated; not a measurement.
{"formula": "KNaAl2H8", "space_group": "R-3m", "property": "band gap", "method": {"name": "HSE06, without phonons or spin–orbit coupling, but for the values that name the coupling", "program": "dft", "known_error": "In our tests on crystals other than halides to which it gave 4 to 6 eV, HSE06 missed 14 measured band gaps by 0.4 eV on average, nearly always too narrow, and 28 edges of absorption by as much, either way."}, "notes": ["HSE06's band edges were sought on its k-mesh, at points where the ground state's bands lie at or near their edges, and where its own levels pointed to a narrower gap. So a place that symmetry doesn't fix is usually taken from those bands, and is only rough.", "Coordinates of k are in the reciprocal axes of the conventional cell."], "values": {"band_gap_eV": 5.93, "gap_type": "indirect", "valence_top_at": "near k = (0.25, 0.38, 1)", "conduction_bottom_at": "zone-boundary point k = (0, 0, 1.5)", "least_direct_gap_eV": 6.36, "least_direct_gap_at": "zone-boundary point k = (0, 0, 1.5)", "band_gap_with_spin_orbit_eV": 5.93}, "structure": {"cell": {"a": 5.466, "c": 18.911}, "sites": [["K", "3a", 0, 0, 0], ["Na", "3b", 0, 0, 0.5], ["Al", "6c", 0, 0, 0.2282], ["H", "6c", 0, 0, 0.1425], ["H", "18h", 0.1718, 0.8282, 0.4099]], "relaxed_in": "r²SCAN", "starting_structure": "a calculated one from the Open Quantum Materials Database"}, "ground_state": {"method": "r²SCAN", "program": "dft", "energy_above_hull_meV_per_atom": 6, "band_gap_eV": 5.36, "magnetic_order": "none"}, "notes_on_the_results": {"notes": ["Spin–orbit coupling doesn't change the gap in r²SCAN on this structure, and so is taken not to change HSE06's."]}, "run_times": {"this_property": ["HSE06 single point with band energies (12 atoms, 36 k-points, bands at 5 k-points): 9 s on 16 vCPUs (AMD EPYC).", "r²SCAN+SOC single point with band energies (12 atoms, 108 k-points, with a search for the band edges over many further k-points): 6 s on 16 vCPUs (AMD EPYC).", "Together these used 4.0 vCPU-minutes.", "Of these, the runs added for a study of the band edges with spin–orbit coupling (methods run: r²SCAN+SOC) used 96 vCPU-seconds.", "A calculation may also rest on runs that weren't added for it."]}}